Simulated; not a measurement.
{"formula": "HfZrO4", "space_group": "Cmmm", "property": "point defect", "of": {"defect": "Al on Hf's site"}, "method": {"name": "r²SCAN supercell at one k-point, searched from several starting structures in PBEsol, relaxed in VASP, given its energies by single points in our DFT code, corrected for its size, and set against HSE06's band edges, with VASP's changes of energy in a larger supercell of 144 atoms", "program": "VASP 6.6.1 for the supercells' structures, with our DFT code for their energies, our DFT code for the band edges and the permittivity, and pydefect 0.10.1 for the correction", "known_error": "Twenty-four acceptors' levels were 0.26 eV from measured ones on average, and mostly too deep, and localised holes were up to 0.8 eV too deep; formation energies were 0.5 eV off for Schottky and Frenkel pairs, nearly all in halides, and a like calculation of neutral oxygen vacancies was 0.8 eV off; those tests had no larger supercell, with which 21 acceptors' error fell from 0.22 to 0.16 eV. All those tests but the oxygen vacancies' had VASP's energies for the supercells, and not our DFT code's. The cells weren't relaxed again in our DFT code, which would usually change the energies only slightly. A capture's relaxation and emission peak are more sensitive to that."}, "notes": ["Charges from +3 to −1 were calculated, in a supercell of 72 atoms whose images lie 9.7 Å apart. There, at one mean-value k-point, away from Γ, VASP relaxed 18 defect structures with PBEsol, and then, with r²SCAN, the best at each charge that the defect held. A relaxation stops, often at its first step in the second functional, once it is predicted to gain under 4 meV more in the first or 8 meV in the second, and that gain is counted. One that runs out of steps may have up to 50 meV left. The size correction (after Kumagai and Oba) uses a static permittivity of 27 to 32 by axis.", "The remaining notes are on the crystal's structure and ground state.", "The gap in r²SCAN is typically 20 to 30% too narrow, by our tests."], "caution": "Some of these results are doubtful; see the notes after them.", "structure": {"cell": {"a": 6.856, "b": 6.871, "c": 3.238}, "sites": [["Hf", "2a", 0, 0, 0], ["Zr", "2c", 0.5, 0, 0.5], ["O", "4g", 0.3043, 0, 0], ["O", "4j", 0, 0.1935, 0.5]], "relaxed_in": "r²SCAN", "starting_structure": "a calculated one from the Materials Project"}, "values": {"host_band_gap_eV": 5.3, "stable_charges": null, "transition_levels": [{"charges": "+2/+1", "above_valence_band_eV": null, "below_conduction_band_eV": null}, {"charges": "+1/0", "above_valence_band_eV": null, "below_conduction_band_eV": null}, {"charges": "0/-1", "above_valence_band_eV": 0.89, "below_conduction_band_eV": 4.41, "kind": "hole localised at the defect"}], "formation_energy_with_fermi_level_at_valence_band_top_eV": {"+2": 1.42, "+1": null, "0": 2.35, "-1": 3.24}, "formation_energy_with_fermi_level_in_mid_gap_eV": 0.59, "growth_for_these_energies": {"favours_the_defect": "most", "chemical_potentials_from_elements_at_0_K_eV": {"Al": -6.62, "Hf": -9.21}, "in_equilibrium_with": ["the phases into which the crystal would decompose, in its place", "O₂ gas at 1000 K and 1 bar", "solid ZrO₂ from the Materials Project", "solid Al₂O₃ from the Materials Project"]}, "unpaired_electrons": {"+2": 1, "+1": 0, "0": 1, "-1": 0}, "capture_of_a_carrier": {"charge_before": 0, "captures": "electron", "zero_phonon_line_eV": 4.41, "relaxation_energy_eV": 1.41, "mean_phonon_energy_meV": 52, "huang_rhys_factor": 27.3, "classical_barrier_to_nonradiative_capture_eV": 1.59, "emission_peak_if_radiative_eV": 3.0, "emission_width_at_300_K_eV": 0.73}}, "ground_state": {"method": "r²SCAN", "program": "our DFT code", "energy_above_hull_meV_per_atom": 52, "magnetic_order": "none"}, "notes_on_the_results": {"notes": ["Aligned by the mean electrostatic potential, HSE06's valence-band top lies 0.70 eV below r²SCAN's, and its conduction-band bottom 0.43 eV above r²SCAN's, whose gap is 4.17 eV with the supercell's settings. These values leave out spin–orbit coupling, which hardly changes the ground state's gap. Unless it is said below, a deep level stays put while those edges move, so its depth changes by that edge's shift.", "The formation energies and levels are from single points in our DFT code with r²SCAN, at the same k-point, on the structures that VASP relaxed: the perfect cell's and the defect's at charges of +3, +2, +1, 0 and −1, and also as the trapped hole distorts it. The elements' energies are our DFT code's too, as the chemical potentials are. The structures, the spins, the orbitals that decide which states count, the changes in the larger supercell and the relaxation that follows a capture are VASP's. So are r²SCAN's own gap and band edges above, and the energy by which the perfect crystal traps a carrier, which therefore compares only roughly with the energies here.", "With r²SCAN, VASP also relaxed the states that are stable or nearly so in a larger supercell, of 144 atoms whose images lie 13.7 Å apart, and corrected them likewise. That changed their energies by +0.05 eV at +2, −0.02 eV at +1, −0.02 eV at 0 with the hole trapped and −0.05 eV at −1. The results include those changes, while the structures, the relaxation that follows a capture and any other state's energy are the first cell's. Counting from the valence-band top, the first cell alone gave (+2/0) unsettled at 0.50 eV; (0/−1) at 0.92 eV.", "The charges' crossing (+2/−1) lies 0.60 eV above the valence-band top. At the level (0/−1) the hole is localised on a single O (one with 1 Al, 1 Hf and 1 Zr neighbours). Its energy is taken from the orbital that it empties, in the distorted cell with that orbital filled, since r²SCAN would spread it out, and moves with the valence-band top from r²SCAN to HSE06.", "At a charge of −1, it has 6 O at 1.99 to 2.02 Å, where Hf had 6 O at 2.09 Å. At a charge of +2, with one unpaired electron and 70% of the atoms' spin on two O, it has 6 O at 1.79 to 2.09 Å, where Hf had 6 O at 2.09 Å, and lies 0.3 Å off the site, and one O atom has moved 1.1 Å off its site. At a charge of 0 the defect has the localised hole. 79% of its orbital is on one O. The O's bond to Al, of 1.99 Å, shortens by 0.02 Å, its bond to Zr, of 2.09 Å, lengthens by 0.24 Å, and its bond to Hf, of 2.10 Å, lengthens by 0.22 Å.", "These energies put the crystal 52 meV per atom above its competing phases of other formulas, so it is taken as level with them, which narrows the chemical potentials' range or fixes them.", "At a charge of 0 the defect can capture an electron from the conduction-band bottom, which frees 4.41 eV. The atoms then move, by 3.5 amu^½ Å in mass-weighted distance, and give 1.41 eV to phonons, so the emission peaks at 3.00 eV. Of that relaxation, 0.40 eV is the correction for the cell's size, mostly for the ions' polarisation beyond it. The motion and its forces are only those within the cell. By the forces that set off that motion, the phonons' mean energy is 52 meV, and so the Huang–Rhys factor is 27. That makes the band 0.64 eV wide at half its height in the cold, and 0.73 eV at 300 K. The two states' parabolas cross 1.6 eV up, which is the classical barrier to capture without light. Any error in HSE06's gap passes into these energies. Stiff modes rule the phonons' mean energy, so the Huang–Rhys factor is a lower bound. The electron is taken from its band's edge, though by this method it first traps itself in this crystal, by 0.37 eV, which would lower the zero-phonon line by as much. In our tests in GaN, this method's emission peaks were 0.15 to 0.9 eV too low.", "The closed shell at a charge of +1 came out unstable beside a stable open one, from whose structure it wasn't started. So a lower form or spin of it may have been missed, and its energy and levels aren't settled. By this method a hole also traps itself in the perfect crystal, by 0.34 eV, so no more than the rest of its depth binds it to the defect.", "These numbers aren't settled, and are only for information. The charges that came out stable are +2, 0 and −1. With the Fermi level at the valence-band top, the formation energy came out at 2.06 eV at a charge of +1. Counted from the valence-band top, the runs put the level (+2/0) at 0.46 eV.", "O₂ is taken as no richer than at 1000 K and 1 bar, and all else is at 0 K. With the Fermi level less than 2.06 eV below the conduction-band bottom its energy is below zero, so it would form until it had pushed the Fermi level back. No growth is in equilibrium with so unstable a crystal. Its own atoms' chemical potentials are on average 0.05 eV higher than those that are used, and one element's may be several times that, which would shift the formation energies, but not the levels.", "Its structure at a charge of +1 isn't described here, and may differ by bonds that are broken or made. Only the nearest neighbours are listed, so longer bonds may be left out. HSE06 often makes so wide a gap too narrow, by a few tenths of an eV or, in the widest, by over 2 eV, so levels may lie further from one edge or both than is given, and one just inside the true gap may be missed. The edges' error also passes into the formation energies of charged states, and of those with a shallow or localised carrier.", "The remaining notes are on the crystal's structure and ground state.", "Another structure of this formula, one from the Materials Project in space group I4_1md, lies 15 meV per atom below the crystal."]}, "run_times": {"this_property": ["Our DFT code, r²SCAN single point, 8 runs: from 6 s (6 atoms, 128 k-points) to 60 s (72 atoms, 1 k-point, spin-polarised, charged cell) on 4 vCPUs, summing to 4.9 min.", "Our DFT code, HSE06 single point (6 atoms, 64 k-points): 6 s on 16 vCPUs (AMD EPYC).", "Our DFT code, r²SCAN single point with band energies, 2 runs (6 atoms, 216 k-points): 4 s (bands at 4 k-points) and 17 s (bands at 22 k-points) on 4 vCPUs.", "Our DFT code, r²SCAN DFPT Γ-point phonons, permittivity and Born charges with their ground state (6 atoms, 128 k-points, 128-point k-mesh for the density and further k-points of its own for the field's response): 28 s on 4 vCPUs (AMD EPYC).", "pydefect, finite-size charge corrections, 30 runs: 2 to 3 s each on 4 vCPUs, summing to 64 s.", "Its runs, timed or not, include those on the perfect crystal, and any on an element, but not those behind its hull of competing phases."]}}